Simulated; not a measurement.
{"formula": "CrNbF6", "space_group": "P-1", "property": "magnetocrystalline anisotropy and orbital moments", "method": {"name": "r²SCAN with spin–orbit coupling, by second variation with a local stand-in for r²SCAN's exchange–correlation kernel in the spins' response", "program": "dft", "known_error": "Our tests hardly cover such a crystal, and so don't give its error."}, "notes": ["These values belong to the calculated collinear order, which may well not be the real one, and another order would have others.", "Spin–orbit coupling is added to the collinear state by second variation. In r²SCAN the spin moments within atomic spheres are Cr ±3.10, Nb ±0.49 μB. This calculation leaves out the U, so its moments and gap differ from the ground state's. The magnetic atoms are taken to be those of Cr and Nb. Without spin–orbit coupling, and on a rough k-mesh, the gap is about 0.8 eV.", "Orbital moments are means over a site's atoms, within atomic spheres, in second variation, and positive where parallel to the atom's spin.", "With 4d and 5d ions we have set three insulators against measurements, whose sizes are uncertain by a factor of two or three. For SrRu₂O₆ and NaOsO₃ r²SCAN gave the measured easy axis, but a smaller size, by up to about five times, or fifteen with canting left out. For (NH₄)₂ReF₆, with rubidium standing in for its ammonium, it gave about twice the size that a powder's susceptibility suggests, and the other sign.", "The finest k-mesh has 600 points, with 132 empty bands and a smearing of 0.05 eV.", "The anisotropy is for 0 K, and includes the dipolar energy. We haven't tested the orbital moments against measurements.", "The remaining notes are on the crystal's structure and ground state.", "r²SCAN+U can choose the wrong magnetic order, or give one to a crystal that really has none."], "caution": "Some of these results are doubtful; see the notes after them.", "values": {"anisotropy_constant_MJ_per_m3": 0.51, "anisotropy_energy_meV_per_magnetic_atom": 0.18, "easy_axis": "[−0.95 1 −0.35]", "hard_axis": "[−0.53 −0.80 1]", "direction_is_clear_of_the_known_error": null, "orbital_moments_μB": {"spins along [−0.95 1 −0.35]": {"Cr": -0.034, "Nb": -0.053}, "spins along [0.55 0.48 1]": {"Cr": -0.014, "Nb": -0.05}}}, "structure": {"cell": {"a": 5.174, "b": 5.203, "c": 5.565, "alpha": 63.89, "beta": 89.95, "gamma": 62.65}, "sites": [["Cr", "1a", 0, 0, 0], ["Nb", "1f", 0.5, 0, 0.5], ["F", "2i", 0.1294, 0.1121, 0.2578], ["F", "2i", 0.2542, 0.1207, 0.7571], ["F", "2i", 0.4065, 0.4499, 0.2747]], "relaxed_in": "r²SCAN+U (U = 1 eV on Cr)", "starting_structure": "a calculated one from the Alexandria database"}, "ground_state": {"method": "r²SCAN+U", "program": "dft", "energy_above_hull_meV_per_atom": 30, "magnetic_order": "antiferromagnetic", "kind_of_order_is_decided_in_this_method": false}, "notes_on_the_results": {"notes": ["In the calculated order, spins are opposed in half of the Cr–Nb pairs at 3.80 Å and in none at 4.05 Å. The real crystal's pattern can be another.", "These values may be far off, even in sign, since it is an insulator whose Cr has 4 of one spin's d orbitals, and none of the other's, over 80% full.", "The easiest direction comes out as [−0.95 1 −0.35]. Spins along [0.55 0.48 1] cost 0.183 meV per magnetic atom more, and along [−0.53 −0.80 1], the hardest, 0.241. The barrier between the first two is K = 0.51 MJ/m³. In our tests on insulators semilocal functionals have missed by as much as this K, so which direction is easiest is in some doubt.", "In meV per magnetic atom, the energy along [0.55 0.48 1] less that along [−0.95 1 −0.35] is made of +0.190 from spin–orbit coupling in second variation and −0.007 from the dipolar fields of every atom's moment, an anion's too (without a sample's shape). Half the change in each element's spin–orbit energy is Cr +0.207, Nb −0.009, F −0.005. That splits what two elements cause together equally between them, and would add up to the first part if second order were exact.", "The DFT code's own check of how the spins respond is poor here, so second variation may be far off a self-consistent result.", "The remaining notes are on the crystal's structure and ground state.", "The magnetic order is undecided, since the lowest states are too close to rank with confidence.", "The gap depends on the order: in r²SCAN+U and on the same k-points, another state, with a net moment of 5.0 μB per formula unit, has a gap that is 0.15 eV narrower.", "The crystal has moments on Nb, which has no U, and in our tests on such compounds the gap in r²SCAN+U was typically a third of HSE06's."]}, "run_times": {"this_property": ["r²SCAN single point with force-theorem magnetic anisotropy, 2 runs (16 atoms, 75 k-points, spin-polarised): 39 s and 3.0 min (600-point k-mesh for the non-self-consistent bands) on 16 vCPUs (AMD EPYC).", "pymatgen, Ewald sums of magnetic dipoles: 1 s on 4 vCPUs (AMD EPYC).", "Together these used 58 vCPU-minutes."]}}